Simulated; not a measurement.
{"formula": "Hf2IrPd", "space_group": "Fm-3m", "property": "relaxed structure and formation energy", "method": {"name": "r²SCAN", "program": "dft", "known_error": "On alloys and other crystals with few anions or none in our tests, it missed measured formation enthalpies by 0.05 eV per atom and volumes by 1.5% on average. Its competing phases and elements may have used any of our builds. Put on one zero, their energies agreed within 0.13 meV per atom in nine of ten, but about one magnetic run in fifty ended in another state."}, "notes": ["A learned potential took the relaxation's first steps, and DFT finished it. No distortion of lower symmetry was looked for, except any that an order of spins or orbitals brings, so the crystal may be unstable against one.", "The values with spin–orbit coupling rest on a further run, with no atom moved. All the others leave it out.", "The hull is built from a list of measured and predicted phases of these elements, in the same method. Most of those were relaxed by a learned potential and then loosely by DFT, which in a few left the potential's cell as it was.", "In our tests the cohesive energies of 22 transition metals missed by 0.4 eV per atom on average, and a compound carries its elements' errors in proportion.", "The states at the Fermi level are averaged over about 0.1 eV.", "The formation energy is relative to hcp Hf, fcc Ir and fcc Pd (ferromagnetic in r²SCAN, unlike the real metal; the moments lower that metal by about 10 meV per Pd atom).", "The relaxed crystal is itself among the listed phases, one from the Materials Project."], "values": {"formation_energy_eV_per_atom": -0.834, "energy_above_hull_meV_per_atom": 54, "cohesive_energy_eV_per_atom": 6.82, "band_gap_eV": 0.0, "states_at_fermi_level_per_eV_per_atom": 0.76, "unenhanced_sommerfeld_coefficient_mJ_per_K2_per_mol_of_atoms": 1.79, "density_g_per_cm3": 15.37, "volume_Å3_per_atom": 17.7, "magnetic_order": "none", "formation_energy_with_spin_orbit_eV_per_atom": -0.842, "band_gap_with_spin_orbit_eV": 0.0, "states_at_fermi_level_with_spin_orbit_per_eV_per_atom": 0.74, "dimensions_of_bonding": 3, "is_polar": false, "nearest_neighbours_Å": {"Hf–Ir": 2.84, "Hf–Pd": 2.84}, "neighbours": {"Hf": "4 Ir at 2.84 Å, 4 Pd at 2.84 Å and 6 Hf at 3.28 Å", "Ir": "8 Hf at 2.84 Å and 6 Pd at 3.28 Å", "Pd": "8 Hf at 2.84 Å and 6 Ir at 3.28 Å"}, "lowest_mixture_of_other_formulas": [{"formula": "Hf3Pd5", "space_group": "P4/mmm", "share_of_atoms": 0.4, "formation_energy_eV_per_atom": -0.797, "structure_is_by_analogy": true}, {"formula": "HfIr", "space_group": "Cmcm", "share_of_atoms": 0.3, "formation_energy_eV_per_atom": -1.053, "structure_is_by_analogy": true}, {"formula": "Hf2Ir", "space_group": "Pnma", "share_of_atoms": 0.3, "formation_energy_eV_per_atom": -0.812, "structure_is_from": "OQMD"}], "energy_above_that_mixture_meV_per_atom": 44}, "structure": {"cell": {"a": 6.567}, "sites": [["Hf", "8c", 0.25, 0.25, 0.25], ["Ir", "4a", 0, 0, 0], ["Pd", "4b", 0.5, 0.5, 0.5]], "relaxed_in": "r²SCAN", "before_relaxation": {"source": "a calculated one from the Materials Project", "space_group": "Fm-3m", "cell": {"a": 6.603}, "sites": [["Hf", "8c", 0.25, 0.25, 0.25], ["Ir", "4a", 0, 0, 0], ["Pd", "4b", 0.5, 0.5, 0.5]]}}, "notes_on_the_results": {"notes": ["The crystal lies 54 meV per atom above another structure of this formula, one built by analogy with a form of Hf₂CoPd, in space group C2/m. That structure has a formation energy of −0.888 eV per atom and 18.3 Å³ per atom, and is listed with 8 atoms in its primitive cell. On its own mesh of k-points, that structure's gap is zero in r²SCAN.", "No lower state came from starting with parallel or opposed spins."]}, "run_times": {"relaxation_and_ground_state": ["The learned potential PET-MAD, first guess at the structure, which DFT may not use (4 atoms): 12 s on 4 vCPUs (Intel Xeon).", "r²SCAN single point, 8 runs: from 3 s (4 atoms, 5×5×5 k-mesh, spin-polarised) to 17 s (8 atoms, 216 k-points, spin-polarised, light settings) on 4 vCPUs, summing to 59 s.", "r²SCAN relaxation, 2 runs (4 atoms, 4 steps): 5 s (8×8×8 k-mesh) and 13 s (14×14×14 k-mesh) on 4 vCPUs (AMD EPYC).", "r²SCAN single point with band energies (4 atoms, 9×9×9 k-mesh, bands at 108 k-points): 10 s on 4 vCPUs (Intel Xeon).", "r²SCAN single point with density of states (4 atoms, 2,000 k-points): 13 s on 4 vCPUs (Intel Xeon).", "r²SCAN+SOC single point with density of states (4 atoms, 2,000 k-points): 7 s on 16 vCPUs (AMD EPYC).", "Together these used 9.3 vCPU-minutes."]}}